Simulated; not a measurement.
{"material": "amorphous Al₅₆Zr₂₆Hf₁₈ oxynitride with 50% N", "nominal_atomic_percent": {"Al": 23.57, "Hf": 7.58, "N": 28.96, "O": 28.96, "Zr": 10.94}, "how_its_cells_were_made": "The learned potential PET-MAD-S 1.6 cooled 6 melts of about 101 atoms (starting temperature 3600 to 4300 K) at 79 to 95 K/ps, with its pressure corrected to DFT's, to 45% of their starting temperature, and then to 300 K in a few ps. VASP, in r²SCAN+rVV10 without spin, then relaxed each glass's atoms and volume at 0 K. Springs kept the hot anions from pairing. So fast a quench leaves more disorder than a real glass has, and the composition may really crystallise or unmix.", "cell": "Number 2 of 6. One cell's values scatter about the glass's.", "atoms_in_the_cell": {"Al": 25, "Hf": 7, "N": 29, "O": 30, "Zr": 11}, "structure": {"method": "A learned potential's quench, last relaxed in r²SCAN+rVV10 by our DFT code.", "cubic_cell_side_angstrom": 10.682, "positions_angstrom": {"Al": [[7.44, 3.75, 9.53], [8.37, 7.34, 6.27], [4.82, 9.01, 5.53], [3.61, 3.98, 7.02], [4.18, 3.15, 2.22], [3.34, 6.4, 6.5], [2.14, 2.0, 4.73], [2.3, 4.74, 3.98], [7.52, 10.03, 6.53], [6.78, 2.11, 1.71], [2.36, 8.46, 9.94], [4.67, 7.84, 2.56], [1.94, 7.81, 4.33], [2.3, 6.12, 1.57], [4.45, 3.24, 9.9], [5.26, 9.09, 8.62], [6.16, 5.15, 1.19], [0.61, 10.24, 2.4], [7.15, 3.63, 3.85], [6.4, 5.02, 6.55], [9.34, 8.26, 1.52], [2.81, 0.72, 6.8], [9.46, 4.53, 7.83], [6.79, 1.13, 9.3], [7.47, 1.95, 6.15]], "Hf": [[6.74, 9.46, 0.48], [9.54, 1.89, 10.4], [0.38, 7.21, 7.6], [7.52, 10.54, 3.46], [1.97, 1.03, 10.05], [9.68, 2.16, 3.52], [9.59, 9.65, 9.04]], "N": [[9.9, 2.87, 1.58], [8.85, 4.44, 3.72], [7.71, 1.95, 3.25], [8.79, 7.97, 7.91], [2.67, 6.68, 10.54], [1.16, 0.84, 5.9], [6.05, 7.68, 9.63], [6.39, 3.39, 5.57], [3.4, 2.38, 6.17], [5.6, 8.65, 3.93], [8.22, 0.08, 10.13], [4.8, 5.53, 7.31], [0.68, 5.27, 1.09], [7.78, 5.13, 0.18], [9.02, 2.98, 8.78], [5.96, 3.69, 2.34], [7.77, 8.94, 2.16], [6.7, 0.46, 5.24], [1.01, 3.3, 4.02], [9.8, 0.12, 3.47], [2.1, 6.19, 7.84], [1.13, 3.0, 10.21], [9.39, 10.51, 7.03], [2.98, 4.52, 2.33], [0.13, 0.69, 9.22], [3.82, 2.15, 0.58], [8.35, 8.78, 5.1], [3.65, 1.7, 3.4], [6.08, 0.42, 1.79]], "O": [[7.43, 2.37, 0.11], [5.95, 9.04, 6.98], [1.13, 6.11, 4.21], [8.77, 8.13, 10.54], [5.59, 10.51, 9.6], [3.98, 10.53, 5.8], [3.01, 0.72, 8.47], [0.74, 8.14, 5.84], [3.66, 8.39, 8.67], [3.25, 3.94, 8.8], [9.62, 6.01, 6.42], [7.61, 5.01, 7.99], [10.23, 5.69, 8.95], [0.14, 9.06, 1.26], [2.66, 9.96, 0.19], [0.78, 8.55, 9.05], [1.42, 9.4, 3.74], [3.11, 4.93, 5.5], [9.14, 6.82, 2.51], [0.11, 3.8, 6.87], [5.01, 4.86, 10.55], [5.88, 6.54, 2.24], [2.96, 7.32, 2.8], [7.09, 6.33, 5.55], [5.92, 2.82, 9.0], [1.39, 0.98, 1.66], [4.78, 8.97, 1.23], [9.13, 2.3, 5.67], [3.41, 7.82, 5.49], [7.12, 0.96, 7.59]], "Zr": [[9.4, 4.98, 1.62], [7.87, 6.8, 9.39], [10.39, 4.75, 4.99], [4.02, 0.26, 1.61], [10.43, 9.85, 5.26], [4.33, 6.38, 9.25], [1.34, 3.16, 1.55], [7.31, 7.49, 3.64], [4.96, 1.6, 5.03], [1.4, 5.0, 9.62], [10.41, 1.65, 7.31]]}}, "density": {"method": "The volume that VASP's r²SCAN+rVV10 gave after the learned potential's quench.", "known_error": "It was 4% from the measured density (root mean square) in 45 oxide glasses and dense films.", "g_per_cm3": 5.2}, "thermal_conductivity": {"method": "Calculated by the harmonic theory of Allen and Feldman, in r²SCAN+rVV10 without spin, by our plane-wave PAW DFT code. That relaxed the cell's atoms again at its volume, to 0.003 eV/Å, and found its force constants by perturbation theory, at 500 eV and Γ. They were interpolated to 4×4×4 wavevectors, with the long-ranged forces of the Born charges. A mode's diffusivity sums its couplings to the others by the heat flux, and we gave that sum's delta function a Gaussian's standard deviation of 1.4 meV, which is four spacings of the lower half of the modes. The modes have Bose–Einstein statistics, and the structure is frozen at every temperature. Anharmonicity, the long free paths of sound waves, any electrons' heat and a film's interfaces are left out.", "known_error": "It usually reads low, and it failed its check on films. For about 55 bulk oxide glasses at room temperature, it gave a median 0.8 of the measured value, and 0.65 to 1.1 for eight in ten. About a quarter of those were measured as diffusivities, which we multiplied by our own heat capacities. For 19 oxide and nitride films the median was 0.8 too, but that range was 0.5 to 1.6, and it predicted the changes between one laboratory's films no better than assuming none. In–Zn and In–Ga–Zn oxides read 0.45 to 0.75, and no oxide of Hf or Zr could be checked. Other temperatures are nearly unchecked, and the cold values can be much lower still, as Si₃N₄'s was at 100 K.", "at_300_k_w_per_m_k": 0.917, "along_x_y_and_z_at_300_k_w_per_m_k": [0.856, 0.979, 0.917], "by_temperature_w_per_m_k": {"100 K": 0.374, "150 K": 0.564, "200 K": 0.716, "250 K": 0.831, "300 K": 0.917, "400 K": 1.03, "500 K": 1.09, "600 K": 1.13}}, "dielectric_response": {"method": "Perturbation theory in r²SCAN+rVV10 by our DFT code, on a shifted 2×2×2 mesh, with the ions' part from the harmonic modes at Γ. One soft mode can dominate that part in a cell.", "known_error": "These weren't themselves checked against measurements. In 356 oxide cells both constants were a median 2% above those of a method in VASP, whose static constant erred by about 25% against measured oxides. That one was 1.6 to 1.8 times too high for five of nine films with much La or Zr, and only 0.4 to 0.6 of the four highest measured constants, those of Nb₂O₅, SrTa₂O₆, LaLuO₃ and a bismuth borate.", "electronic_dielectric_constant": 4.84, "static_dielectric_constant": 16.9, "mean_born_charges_e": {"Al": 2.83, "Hf": 4.48, "N": -2.89, "O": -2.31, "Zr": 4.65}}, "run_times": ["r²SCAN+rVV10 relaxation, perturbation theory with a field and Allen–Feldman sums in our DFT code (102 atoms): 648 s on 16 vCPUs (AMD EPYC)."]}